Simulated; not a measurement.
{"formula": "Ca2CrWO6", "space_group": "P-1", "property": "Bader charges", "method": {"name": "r²SCAN+U (U = 1 eV on Cr and 3 eV on W), with Bader's analysis of the density", "program": "our DFT code", "known_error": "In our tests on over 100 crystals, our DFT code's and VASP's mean charges of an element differed by 0.01 e in the median, and by about 0.3 e at most, in perchlorates, where our DFT code's match a calculation with all the electrons."}, "notes": ["A Bader charge is not an oxidation state: in a salt it's usually smaller, and in an alloy it also counts how the atoms share the space.", "Our own script averages the atoms' charges, and gives any maximum of the density on a bond between two like atoms of a non-metal or metalloid to those atoms.", "The values leave out spin–orbit coupling.", "The remaining notes are on the crystal's structure and ground state.", "The gap in r²SCAN+U may be too narrow, but a U on Mo or W can also open a gap in a crystal that is really a metal.", "The magnetic orders were compared without spin–orbit coupling, which is strong on W, and can change which is lowest.", "r²SCAN+U can choose the wrong magnetic order, or give one to a crystal that really has none."], "caution": "The crystal's structure or ground state is in some doubt; see the notes after the results.", "values": {"mean_charges_e": {"Ca": 1.61, "Cr": 1.9, "W": 2.84, "O": -1.33}, "mean_basin_volumes_Å3": {"Ca": 11.6, "Cr": 7.5, "W": 9.4, "O": 12.4}}, "structure": {"cell": {"a": 5.406, "b": 5.42, "c": 5.432, "alpha": 119.19, "beta": 119.31, "gamma": 90.79}, "sites": [["Ca", "2i", 0.2609, 0.7632, 0.5059], ["Cr", "1a", 0, 0, 0], ["W", "1e", 0.5, 0.5, 0], ["O", "2i", 0.158, 0.6608, 0.9164], ["O", "2i", 0.297, 0.202, 0.4967], ["O", "2i", 0.3068, 0.2035, 0.0013]], "relaxed_in": "r²SCAN+U (U = 1 eV on Cr and 3 eV on W)", "starting_structure": "a calculated one from the Materials Project"}, "ground_state": {"method": "r²SCAN+U", "program": "our DFT code", "energy_above_hull_meV_per_atom": 42, "magnetic_order": "antiferromagnetic"}, "notes_on_the_results": {"notes": ["The remaining notes are on the crystal's structure and ground state.", "The crystal's relaxation moved far from the starting structure.", "The crystal's relaxation began in space group P1 with 10 atoms in the primitive cell, and ended within 0.03 Å of the higher symmetry of space group P-1.", "Another structure of this formula, one from the Materials Project in space group P2_1/c, lies 18 meV per atom below the crystal.", "The lowest calculated mixture of competing phases rests on the fitted energy of W, with which that metal's compounds are usually off by 0.1 eV for each of its atoms, and seldom by over 0.3. Alloys and other metal-rich compounds of W are left out in r²SCAN+U, and one of them might lower the mixture."]}, "run_times": {"this_property": ["Our DFT code, r²SCAN+U single point with Bader charges (20 atoms, 180 k-points, spin-polarised): 62 s on 16 vCPUs (AMD EPYC)."]}}